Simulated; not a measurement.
{"series": "Guests making the same hops into vacancies of amorphous TiSi, in which only the guest changes", "guest": "Rh", "host": "amorphous TiSi", "what": "One Rh atom on a site of Ti, hopping into a vacancy of that site's element beside it. A real glass needn't diffuse by vacancies, which can close up, above all when it's warm.", "method": "Plane-wave PAW DFT in our DFT code, in neutral cells at the host's own lattice, with a Gaussian smearing of 0.1 eV and no vibrational terms. r²SCAN relaxed the atoms to about 0.025 eV/Å, and ran climbing-image elastic bands to 0.06, at the one k-point (¼, ¼, ¼) and without the program's default test that a top has only one unstable direction. Its energies are single points with a search for lower electronic states, on a shifted 2×2×2 mesh, with a smooth cutoff centred on 510 eV, and are extrapolated to no smearing. PBEsol and RPBE have the same structures, scaled to the host's volume in that functional, with no relaxation or search of their own, so a very low barrier can come out negative. They start from r²SCAN's state, or for a foreign guest from V to Ni afresh, with a moment on it.", "search": "The learned potential PET-MAD-S 1.6 tried 24 random vacancies, each with up to three of its nearest like atoms. 23 stayed open at both ends of a hop with a barrier, and each took its easiest such hop. r²SCAN ran 12 of them for the host's own atom, and these are among those that it confirmed. So they aren't a fair sample of all its sites, and probably favour that atom over a guest. A guest starts from that atom's band. The potential also relaxed three bowed paths for it, and r²SCAN ran the lowest that went another way, if that was about as low. Other neighbours' hops, and the vacancy's way back round the guest, weren't tried.", "definitions": "The substitution energy is that of exchanging a host atom for the guest, with both elements as reservoirs. It and the binding count from any lower state to which the host relaxed once its atom was put back (host_settled_by_eV). A vacancy's formation energy is against its own element too. The binding is positive where the guest makes the vacancy cheaper to form. The barrier is the path's top over its start. The activation over the host's own atom is the guest's barrier, less that atom's on the same hop and less the binding. An element's reference is its crystal, relaxed in each functional: face-centred cubic Rh; hexagonal close-packed Ti. A rate is (kT/h) exp(−barrier/kT), with that prefactor assumed, for a guest that is already at the start. It ignores the hop back, and so is no rate of diffusion. Neighbours lie within 0.45 Å of the sum of the two covalent radii. Charges and volumes are Bader's, and are null where the program warned of unstable basins at or beside the guest, and for Be, whose charges proved erratic. Moments are Hirshfeld's, and in a host that is otherwise no magnet a small one on the cell alone may be an artefact. atoms_near lists those within 3.6 Å of the guest, by their x, y and z from it in Å. band is at the one k-point, and gives each image's distance of the guest from its start in Å, and its energy in eV. Of the other bands, an unfinished one was usually stopped as too high, so its top is no saddle, and one to no well ends under 0.05 eV below its top. band's_warnings are the program's own codes. estimated_change_at_a_relaxed_volume_eV comes from the pressures and the bulk modulus, and isn't included in any value.", "lab_check": "This sort of host hasn't been checked. In metallic glasses, changes between guests in the main method's mean activation over the host's own atom missed those in measured activation energies of diffusion by 105% of their size.", "known_errors": "Sites differ, and one guest's barriers in one host scatter by a median 60% of their mean. A missed path leaves a barrier too high. Twice as many bowed paths from another seed moved 48 barriers by a mean of 0.000 eV (0.0% of their mean size). Going from the one k-point to the mesh moved 1309 barriers of voids and vacancies by a mean of 0.05 eV (5% of their mean size), and a 3×3×3 mesh then moved 16 voids' barriers by a mean of 0.02 eV (1% of their mean size). VASP's r²SCAN, on the same structures, differed from 23 barriers by a mean of 0.005 eV (0.5% of their mean size). The test of a top's order left 13 voids' barriers unchanged, 12 of them in metallic glasses. Three more, in trial cells of nitrides, gave no comparison, as the repeat found a lower start. No larger cell was tried.", "the_host": {"cells": "3 periodic cells with no surface, chosen from four or five for a low energy and no strong Bragg peak, though so small a cell can be partly ordered or demixed. Learned potentials quenched them from the melt (NEP89, under 1 GPa, at about 2, 10 and 30 K/ps). The learned PET-MAD-S 1.6 annealed each briefly and kept whichever of 450 or more local disturbances, swaps of unlike atoms among them, lowered it, and r²SCAN relaxed it to about zero stress. Such a glass can still settle further, and a deposited film can be more porous, less pure or crystalline.", "atoms_in_a_cell": {"Si": 54, "Ti": 54}, "in_r²SCAN_without_spin": {"density_g_cm3": 4.21, "one_cell's_rough_bulk_modulus_GPa": 140, "states_at_the_Fermi_level_per_eV_and_atom": 0.58, "mean_Bader_charges_e": {"Si": -1.16, "Ti": 1.16}}}, "over_the_hops": {"on_Ti_sites": {"substitution_energy_eV": {"count": 4, "mean": {"r²SCAN": -0.1, "PBEsol": -0.07, "RPBE": -0.16}, "r²SCAN's_range": [-0.33, 0.09], "r²SCAN's_standard_error": 0.11, "methods'_agreement_beyond_0.05_eV": {"on_each_member's_sign": {"agree": 2, "disagree": 0, "too_close_to_tell": 2}, "on_each_pair's_order": {"agree": 4, "disagree": 0, "too_close_to_tell": 2}}}, "binding_to_the_vacancy_eV": {"count": 3, "mean": {"r²SCAN": -0.3, "PBEsol": -0.3, "RPBE": -0.3}, "r²SCAN's_range": [-0.39, -0.24], "r²SCAN's_standard_error": 0.04, "methods'_agreement_beyond_0.05_eV": {"on_each_member's_sign": {"agree": 3, "disagree": 0}, "on_each_pair's_order": {"agree": 1, "disagree": 0, "too_close_to_tell": 2}}}, "barrier_eV": {"count": 4, "mean": {"r²SCAN": 0.74, "PBEsol": 0.77, "RPBE": 0.69}, "r²SCAN's_range": [0.35, 1.18], "r²SCAN's_standard_error": 0.17, "methods'_agreement_beyond_0.05_eV": {"on_each_member's_sign": {"agree": 4, "disagree": 0}, "on_each_pair's_order": {"agree": 5, "disagree": 0, "too_close_to_tell": 1}}}, "activation_over_the_host's_own_atom_eV": {"count": 3, "mean": {"r²SCAN": 0.07, "PBEsol": 0.04, "RPBE": 0.09}, "r²SCAN's_range": [-0.2, 0.38], "r²SCAN's_standard_error": 0.17, "methods'_agreement_beyond_0.05_eV": {"on_each_member's_sign": {"agree": 2, "disagree": 0, "too_close_to_tell": 1}, "on_each_pair's_order": {"agree": 3, "disagree": 0}}}}}, "hops": [{"hop": 1, "cell": 1, "between_sites_of": "Ti", "barrier_eV": {"r²SCAN": 0.35, "PBEsol": 0.44, "RPBE": 0.33}, "end_over_start_eV": {"r²SCAN": -0.56, "PBEsol": -0.39, "RPBE": -0.47}, "substitution_energy_eV": {"r²SCAN": 0.06, "PBEsol": 0.12, "RPBE": -0.01}, "binding_to_the_vacancy_eV": {"r²SCAN": -0.24, "PBEsol": -0.15, "RPBE": -0.2}, "activation_over_the_host's_own_atom_eV": {"r²SCAN": -0.2, "PBEsol": -0.23, "RPBE": -0.17}, "barrier_of_the_host's_own_atom_eV": {"r²SCAN": 0.79, "PBEsol": 0.83, "RPBE": 0.7}, "vacancy's_formation_energy_with_no_guest_eV": {"r²SCAN": 2.57, "PBEsol": 2.69, "RPBE": 2.38}, "barrier_in_VASP_on_the_same_structures_eV": {"r²SCAN": 0.35}, "log10_of_the_hop's_rate_per_s": {"100 °C": {"r²SCAN": 8.1, "PBEsol": 6.9, "RPBE": 8.4, "spread": 1.5}, "400 °C": {"r²SCAN": 10.5, "PBEsol": 9.8, "RPBE": 10.7, "spread": 0.9}}, "in_r²SCAN": {"with_no_vacancy": {"distance_from_the_site_Å": 0.5, "neighbours": {"Si": {"count": 4, "shortest_Å": 2.37, "mean_Å": 2.54}, "Ti": {"count": 7, "shortest_Å": 2.61, "mean_Å": 2.94}}, "charge_e": -1.17, "volume_Å³": 19.6, "moment_μB": 0.0}, "at_the_start": {"neighbours": {"Si": {"count": 5, "shortest_Å": 2.48, "mean_Å": 2.54}, "Ti": {"count": 5, "shortest_Å": 2.7, "mean_Å": 2.96}}, "charge_e": -0.94, "volume_Å³": 19.5, "moment_μB": 0.0, "atoms_near": "Si 1.91 -1.28 0.94; Si -1.04 1.65 1.59; Si -1.77 -1.69 0.68; Si 0.32 -2.42 -0.72; Si 1.87 1.46 -1.10; Ti -0.21 -0.69 2.61; Ti 1.62 1.64 1.54; Ti -1.47 -1.29 -2.17; Ti -3.01 0.69 0.33; Ti -0.11 1.97 -2.63; Si -1.71 2.86 -0.84; Si -2.60 0.98 -2.19"}, "at_the_top": {"neighbours": {"Si": {"count": 4, "shortest_Å": 2.4, "mean_Å": 2.55}, "Ti": {"count": 4, "shortest_Å": 2.78, "mean_Å": 2.97}}, "charge_e": -0.89, "volume_Å³": 21.0, "moment_μB": 0.0, "atoms_near": "Si -0.17 -2.40 -0.09; Si 1.46 -1.18 1.52; Si 1.56 1.79 -0.61; Ti -1.99 -1.18 -1.54; Ti 1.05 1.73 2.03; Si -0.07 -0.03 -2.90; Si -2.21 -1.64 1.20; Ti -0.59 2.25 -2.04; Ti -0.72 -0.46 3.04; Si -1.71 1.84 2.38; Ti -3.38 0.74 0.92"}, "moving_most_across_the_top": "the guest", "at_the_end": {"neighbours": {"Si": {"count": 5, "shortest_Å": 2.45, "mean_Å": 2.5}, "Ti": {"count": 4, "shortest_Å": 2.78, "mean_Å": 3.02}}, "charge_e": -0.83, "volume_Å³": 20.8, "moment_μB": 0.0}, "jump_Å": 2.28, "neighbours_left_behind": 4, "other_atoms_that_moved_over_1_Å": [], "band": [[0.0, 0.0], [0.2, 0.16], [0.8, 0.34], [1.3, 0.23], [1.9, -0.26], [2.2, -0.38], [2.3, -0.42], [2.3, -0.46]], "moved_with_spin": false, "rise_in_the_cell's_pressure_from_start_to_top_GPa": 0.11, "estimated_change_at_a_relaxed_volume_eV": {"barrier": 0.0}}}, {"hop": 2, "cell": 1, "between_sites_of": "Ti", "no_binding": "The guest's places with and without the vacancy are 1.1 Å apart, so the difference between two sites might count as binding.", "doubts": ["At the start, the guest lies over 1 Å from its place in the hop of the host's own atom."], "barrier_eV": {"r²SCAN": 0.69, "PBEsol": 0.79, "RPBE": 0.65}, "end_over_start_eV": {"r²SCAN": 0.2, "PBEsol": 0.48, "RPBE": 0.27}, "substitution_energy_eV": {"r²SCAN": 0.09, "PBEsol": 0.06, "RPBE": 0.03}, "barrier_of_the_host's_own_atom_eV": {"r²SCAN": 0.69, "PBEsol": 0.48, "RPBE": 0.59}, "vacancy's_formation_energy_with_no_guest_eV": {"r²SCAN": 2.22, "PBEsol": 2.21, "RPBE": 2.04}, "log10_of_the_hop's_rate_per_s": {"100 °C": {"r²SCAN": 3.6, "PBEsol": 2.3, "RPBE": 4.1, "spread": 1.8}, "400 °C": {"r²SCAN": 8.0, "PBEsol": 7.3, "RPBE": 8.3, "spread": 1.0}}, "in_r²SCAN": {"with_no_vacancy": {"distance_from_the_site_Å": 0.2, "neighbours": {"Si": {"count": 8, "shortest_Å": 2.37, "mean_Å": 2.63}, "Ti": {"count": 5, "shortest_Å": 2.87, "mean_Å": 3.09}}, "charge_e": -0.95, "volume_Å³": 17.8, "moment_μB": 0.0}, "at_the_start": {"neighbours": {"Si": {"count": 6, "shortest_Å": 2.44, "mean_Å": 2.48}, "Ti": {"count": 4, "shortest_Å": 2.91, "mean_Å": 3.07}}, "charge_e": -0.99, "volume_Å³": 18.7, "moment_μB": 0.0, "atoms_near": "Si 1.00 2.07 -0.81; Si -2.03 -1.35 -0.22; Si -1.85 1.07 1.22; Si 0.67 -2.19 0.93; Si 0.46 -0.04 -2.44; Si 1.34 -0.31 2.19; Ti -1.10 -0.94 2.53; Ti 0.39 2.12 1.97; Ti 0.09 -2.50 -1.65; Ti -1.64 3.02 -0.41; Si -1.88 -0.49 -2.97; Ti 3.12 1.44 0.93; Si -3.33 1.06 -0.70"}, "at_the_top": {"neighbours": {"Si": {"count": 5, "shortest_Å": 2.33, "mean_Å": 2.44}, "Ti": {"count": 4, "shortest_Å": 2.93, "mean_Å": 3.08}}, "charge_e": -0.99, "volume_Å³": 19.0, "moment_μB": 0.0, "atoms_near": "Si 0.24 2.22 -0.66; Si -0.31 -2.21 0.83; Si 0.67 -0.38 2.31; Si -0.34 -0.10 -2.44; Si 2.15 0.49 -1.36; Ti -0.38 2.08 2.03; Ti 2.38 1.50 1.07; Si -2.59 1.05 1.27; Ti -0.70 -2.53 -1.63; Si 3.02 -1.08 0.45; Ti -1.80 -0.97 2.58; Si -2.82 -1.80 0.09; Si 1.84 -2.64 -1.29"}, "moving_most_across_the_top": "the guest", "at_the_end": {"neighbours": {"Si": {"count": 5, "shortest_Å": 2.36, "mean_Å": 2.44}, "Ti": {"count": 6, "shortest_Å": 2.84, "mean_Å": 3.1}}, "charge_e": -1.1, "volume_Å³": 19.7, "moment_μB": 0.0, "cell's_moment_μB": 0.4}, "jump_Å": 2.59, "neighbours_left_behind": 7, "other_atoms_that_moved_over_1_Å": ["Si 1.3", "Ti 1.1"], "band": [[0.0, 0.0], [0.1, 0.18], [0.8, 0.68], [1.3, 0.53], [1.5, 0.42], [1.6, 0.42], [1.7, 0.42], [2.1, 0.41], [2.4, 0.29], [2.6, 0.24], [2.6, 0.32]], "band's_warnings": ["neb_end_point"], "moved_with_spin": false, "rise_in_the_cell's_pressure_from_start_to_top_GPa": 0.33, "estimated_change_at_a_relaxed_volume_eV": {"barrier": 0.03}}}, {"hop": 3, "cell": 2, "between_sites_of": "Ti", "barrier_eV": {"r²SCAN": 0.73, "PBEsol": 0.55, "RPBE": 0.63}, "end_over_start_eV": {"r²SCAN": -0.1, "PBEsol": -0.19, "RPBE": -0.07}, "substitution_energy_eV": {"r²SCAN": -0.33, "PBEsol": -0.24, "RPBE": -0.33}, "binding_to_the_vacancy_eV": {"r²SCAN": -0.39, "PBEsol": -0.42, "RPBE": -0.35}, "activation_over_the_host's_own_atom_eV": {"r²SCAN": 0.04, "PBEsol": -0.09, "RPBE": -0.02}, "barrier_of_the_host's_own_atom_eV": {"r²SCAN": 1.09, "PBEsol": 1.05, "RPBE": 1.0}, "vacancy's_formation_energy_with_no_guest_eV": {"r²SCAN": 1.97, "PBEsol": 2.03, "RPBE": 1.84}, "log10_of_the_hop's_rate_per_s": {"100 °C": {"r²SCAN": 3.0, "PBEsol": 5.5, "RPBE": 4.4, "spread": 2.5}, "400 °C": {"r²SCAN": 7.6, "PBEsol": 9.1, "RPBE": 8.4, "spread": 1.5}}, "in_r²SCAN": {"with_no_vacancy": {"distance_from_the_site_Å": 0.4, "neighbours": {"Si": {"count": 5, "shortest_Å": 2.4, "mean_Å": 2.53}, "Ti": {"count": 8, "shortest_Å": 2.87, "mean_Å": 3.07}}, "charge_e": -1.1, "volume_Å³": 19.7, "moment_μB": 0.0}, "at_the_start": {"neighbours": {"Si": {"count": 5, "shortest_Å": 2.38, "mean_Å": 2.52}, "Ti": {"count": 6, "shortest_Å": 2.78, "mean_Å": 3.03}}, "charge_e": -1.02, "volume_Å³": 20.2, "moment_μB": 0.0, "atoms_near": "Si -1.03 1.52 -1.51; Si 2.21 -0.10 -0.99; Si -1.06 -1.67 -1.46; Si -1.83 1.48 0.72; Ti -2.56 -0.98 0.50; Si 2.44 1.03 1.08; Ti 0.38 -0.06 -2.86; Ti 0.41 2.59 1.54; Ti 1.43 2.45 -1.36; Ti 1.07 -0.07 2.97; Ti 1.40 -2.38 -1.61; Si -1.30 -1.21 2.91; Ti 2.97 -1.57 1.08"}, "at_the_top": {"neighbours": {"Si": {"count": 4, "shortest_Å": 2.44, "mean_Å": 2.59}, "Ti": {"count": 5, "shortest_Å": 2.71, "mean_Å": 2.94}}, "charge_e": -0.78, "volume_Å³": 19.7, "moment_μB": 0.0, "cell's_moment_μB": 0.8, "atoms_near": "Si -1.26 -0.97 -1.86; Si 1.93 0.83 -1.28; Si -1.30 -0.30 2.23; Ti -2.70 0.15 -0.10; Ti 1.25 -1.50 -2.03; Si 1.18 -2.55 0.53; Ti 1.00 0.90 2.59; Si -1.07 2.30 -1.59; Ti 2.86 -0.59 0.72; Si 2.38 2.07 0.70; Ti 0.16 0.84 -3.13; Si -2.21 2.57 0.40; Si 1.45 -1.58 2.68"}, "moving_most_across_the_top": "the guest", "at_the_end": {"neighbours": {"Si": {"count": 5, "shortest_Å": 2.34, "mean_Å": 2.41}, "Ti": {"count": 4, "shortest_Å": 2.84, "mean_Å": 3.08}}, "charge_e": -1.2, "volume_Å³": 20.7, "moment_μB": 0.0}, "jump_Å": 2.93, "neighbours_left_behind": 8, "other_atoms_that_moved_over_1_Å": ["Ti 1.0", "Si 1.0"], "band": [[0.0, 0.0], [0.4, 0.17], [1.1, 0.73], [1.9, 0.6], [2.5, 0.39], [2.8, 0.15], [2.9, -0.18]], "moved_with_spin": false, "rise_in_the_cell's_pressure_from_start_to_top_GPa": -0.39, "estimated_change_at_a_relaxed_volume_eV": {"barrier": -0.02}}}, {"hop": 4, "cell": 3, "between_sites_of": "Ti", "doubts": ["Some of these results are doubtful; see the notes after them."], "barrier_eV": {"r²SCAN": 1.18, "PBEsol": 1.29, "RPBE": 1.14}, "end_over_start_eV": {"r²SCAN": 0.04, "PBEsol": 0.04, "RPBE": 0.03}, "substitution_energy_eV": {"r²SCAN": -0.24, "PBEsol": -0.23, "RPBE": -0.32}, "binding_to_the_vacancy_eV": {"r²SCAN": -0.28, "PBEsol": -0.34, "RPBE": -0.36}, "activation_over_the_host's_own_atom_eV": {"r²SCAN": 0.38, "PBEsol": 0.45, "RPBE": 0.47}, "barrier_of_the_host's_own_atom_eV": {"r²SCAN": 1.08, "PBEsol": 1.18, "RPBE": 1.02}, "vacancy's_formation_energy_with_no_guest_eV": {"r²SCAN": 2.47, "PBEsol": 2.56, "RPBE": 2.29}, "log10_of_the_hop's_rate_per_s": {"100 °C": {"r²SCAN": -3.1, "PBEsol": -4.6, "RPBE": -2.5, "spread": 2.1}, "400 °C": {"r²SCAN": 4.3, "PBEsol": 3.5, "RPBE": 4.6, "spread": 1.1}}, "in_r²SCAN": {"with_no_vacancy": {"distance_from_the_site_Å": 0.9, "neighbours": {"Si": {"count": 6, "shortest_Å": 2.37, "mean_Å": 2.45}, "Ti": {"count": 5, "shortest_Å": 3.0, "mean_Å": 3.12}}, "charge_e": -1.25, "volume_Å³": 18.9, "moment_μB": 0.0, "cell's_moment_μB": 0.3}, "at_the_start": {"neighbours": {"Si": {"count": 6, "shortest_Å": 2.41, "mean_Å": 2.51}, "Ti": {"count": 5, "shortest_Å": 2.6, "mean_Å": 3.04}}, "charge_e": -1.24, "volume_Å³": 19.8, "moment_μB": 0.0, "atoms_near": "Si -0.02 -0.08 -2.41; Si 1.65 -1.46 -1.04; Si -2.05 -0.51 -1.26; Si 0.99 1.19 1.92; Si 0.53 2.41 -0.28; Ti -1.65 0.32 1.98; Si -1.70 -2.21 0.34; Ti 2.76 -0.49 1.15; Ti 2.33 1.06 -1.72; Ti 0.59 -2.83 1.24; Ti -2.21 2.20 -1.12; Ti -0.28 -2.92 -1.93"}, "at_the_top": {"neighbours": {"Si": {"count": 4, "shortest_Å": 2.34, "mean_Å": 2.49}, "Ti": {"count": 5, "shortest_Å": 2.55, "mean_Å": 2.92}}, "charge_e": -1.16, "volume_Å³": 20.7, "moment_μB": 0.0, "atoms_near": "Si 1.30 1.33 -1.42; Si 0.20 -1.37 -1.98; Si 1.66 -0.11 1.81; Ti -1.06 -1.46 1.80; Ti -1.91 0.75 -1.61; Si -1.69 -1.98 -0.81; Ti 2.68 -0.73 -1.13; Ti 1.79 2.46 0.93; Si -3.02 -0.10 1.06; Ti -0.60 3.07 -0.90; Si -0.58 3.12 1.65"}, "moving_most_across_the_top": "Si, 3.2 Å from the guest", "at_the_end": {"neighbours": {"Si": {"count": 6, "shortest_Å": 2.44, "mean_Å": 2.54}, "Ti": {"count": 7, "shortest_Å": 2.79, "mean_Å": 3.15}}, "charge_e": -0.88, "volume_Å³": 19.1, "moment_μB": 0.0}, "jump_Å": 3.37, "neighbours_left_behind": 7, "other_atoms_that_moved_over_1_Å": [], "band": [[0.0, 0.0], [0.5, 0.11], [1.1, 0.93], [1.6, 0.89], [1.5, 1.26], [1.6, 1.26], [2.0, 1.1], [2.6, 0.46], [3.2, -0.45], [3.3, -0.22], [3.4, -0.01]], "band's_warnings": ["neb_end_point"], "moved_with_spin": false, "rise_in_the_cell's_pressure_from_start_to_top_GPa": 0.45, "estimated_change_at_a_relaxed_volume_eV": {"barrier": 0.01}}, "notes_on_the_results": {"doubts": ["Between its ends the band dips 0.4 eV below both, so the barrier isn't that of leaving the lowest state on the way.", "At the start, a host atom lies over 1 Å from its place in the hop of the host's own atom.", "At the end, a host atom lies over 1 Å from its place in the hop of the host's own atom."]}}], "run_times": ["r²SCAN relaxations and elastic bands in our DFT code, for a hop into a vacancy, 4 runs (107 atoms): 23 to 32 s each on one H200.", "searches for lower electronic states, and single points in r²SCAN, PBEsol and RPBE, in our DFT code, 10 runs (107 to 108 atoms): 31 to 126 s each on one H200.", "a search for paths on the learned potential PET-MAD-S 1.6, 4 runs (107 atoms): 383 to 1,093 s each on 4 vCPUs (AMD EPYC, Intel Xeon).", "r²SCAN relaxations and elastic bands in our DFT code, for a hop into a vacancy, 4 runs (107 atoms): 444 to 1,229 s each on 16 vCPUs (AMD EPYC).", "r²SCAN relaxations in our DFT code, of a guest on the host's site, 4 runs (108 atoms): 117 to 256 s each on 8 vCPUs (AMD EPYC, Intel Xeon).", "searches for lower electronic states, and single points in r²SCAN, PBEsol and RPBE, in our DFT code, 4 runs (108 atoms): 1,045 to 1,755 s each on 16 vCPUs (AMD EPYC, Intel Xeon).", "r²SCAN relaxation of an element's crystal in our DFT code, 2 runs (1 to 2 atoms): 9 to 12 s each on 8 vCPUs (AMD EPYC).", "PBEsol relaxation of an element's crystal in our DFT code, 2 runs (1 to 2 atoms): 7 to 8 s each on 8 vCPUs (AMD EPYC).", "RPBE relaxation of an element's crystal in our DFT code, 2 runs (1 to 2 atoms): 8 to 9 s each on 8 vCPUs (AMD EPYC).", "searches for lower electronic states, and single points in r²SCAN, PBEsol and RPBE, in our DFT code (108 atoms): 35 s on one H100."]}